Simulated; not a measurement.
{"formula": "Rb2NaNpF6", "space_group": "P-1", "property": "band gap", "method": {"name": "HSE06, without phonons or spin–orbit coupling", "program": "dft", "known_error": "We have no test on such magnets, and in our tests on four magnetic dioxides of actinides HSE06 missed the measured gap by 0.3 eV on average."}, "notes": ["Spin–orbit coupling, which is left out, splits a partly filled f shell, and may change this gap markedly.", "Coordinates of k are in the reciprocal axes of the conventional cell.", "The remaining notes are on the crystal's structure and ground state.", "The crystal's structure is within 0.1 Å of space group C2/m.", "A partly filled 5f shell has several states in r²SCAN, and a calculation can end in one that is up to 0.1 eV per atom above the lowest, with another gap and another ranking of the magnetic orders. An order of the 5f electrons can distort a crystal far more here than it really does: in our tests it strained a cubic one by 3.5%.", "The ground state's moments on neptunium are the spins alone, without the orbital moments that spin–orbit coupling brings. The real moments on neptunium, and their order, may be quite different, or they may vanish.", "r²SCAN puts the filled 5f levels of neptunium too high and the empty ones too low, so the real gap may be much wider than r²SCAN's, as it was by 1.5 to 2 eV in our tests of three dioxides.", "r²SCAN can choose the wrong magnetic order, or give one to a crystal that really has none."], "caution": "The crystal's structure or ground state is in some doubt; see the notes after the results.", "structure": {"cell": {"a": 6.309, "b": 6.313, "c": 6.466, "alpha": 119.11, "beta": 90.17, "gamma": 119.88}, "sites": [["Rb", "2i", 0.2586, 0.5145, 0.7708], ["Na", "1a", 0, 0, 0], ["Np", "1f", 0.5, 0, 0.5], ["F", "2i", 0.2069, 0.9103, 0.2036], ["F", "2i", 0.2553, 0.4984, 0.3211], ["F", "2i", 0.2921, 0.0801, 0.7922]], "relaxed_in": "r²SCAN", "starting_structure": "a calculated one, made by putting other elements into a structure from the Materials Project or the Crystallography Open Database and relaxing it with the learned potential PET-OMat"}, "values": {"band_gap_eV": 2.69, "gap_type": "direct", "valence_top_at": "Γ", "conduction_bottom_at": "Γ", "least_direct_gap_eV": 2.69, "band_gap_with_spin_orbit_eV": null}, "ground_state": {"method": "r²SCAN", "program": "dft", "energy_above_hull_meV_per_atom": 57, "band_gap_eV": 1.37, "band_gap_with_spin_orbit_eV": 1.07, "magnetic_order": "ferromagnetic", "kind_of_order_is_decided_in_this_method": false}, "notes_on_the_results": {"notes": ["Both edges belong to the majority spin.", "The valence bands are as high at the zone-boundary point k = (0.5, −0.5, 0.5), to within 0.01 eV.", "HSE06 with spin–orbit coupling isn't set up here for magnets. The change that the coupling makes in r²SCAN would leave a gap of 2.39 eV, but what it does to this partly filled shell there needn't hold in HSE06.", "The remaining notes are on the crystal's structure and ground state.", "The crystal's relaxation began in space group I4/m with 10 atoms in the primitive cell, and didn't keep that symmetry.", "The magnetic order is undecided, since the lowest states are too close to rank with confidence.", "The gap depends on the order: in r²SCAN and on the same k-points, another state, with opposed spins and no net moment, has a gap that is 0.07 eV wider."]}, "run_times": {"this_property": ["HSE06 single point with band energies (10 atoms, 48 k-points, bands at 5 k-points, spin-polarised): 17 min on 16 vCPUs (Intel Xeon).", "PBEsol+U single point, 2 runs (10 atoms, 3×3×3 k-mesh, spin-polarised): 18 to 27 s each on 4 vCPUs (Intel Xeon).", "PBEsol+U search for the lowest filling of the orbitals (10 atoms, 3×3×3 k-mesh, spin-polarised, light settings): 47 s on 4 vCPUs (Intel Xeon).", "HSE06 single point with band energies, with its SCF unconverged, 2 runs (10 atoms, 48 k-points, bands at 5 k-points, spin-polarised): 2.2 to 3.5 min each on 16 vCPUs (Intel Xeon).", "Together these used 6.2 vCPU-hours."]}}